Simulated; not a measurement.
{"formula": "Tl2Ra2Ca2Cu3O10", "space_group": "Imm2", "property": "relaxed structure and formation energy", "method": {"name": "r²SCAN+U (U = 3 eV on Cu)", "program": "dft", "known_error": "On oxides, oxysalts and halides of mono- and divalent Cu in our tests, each left out of the fit of its elements' energies, it missed measured formation enthalpies by 0.02 eV per atom on average."}, "notes": ["A learned potential took the relaxation's first steps, and DFT finished it. No distortion of lower symmetry was looked for, except any that an order of spins or orbitals brings, so the crystal may be unstable against one.", "The values with spin–orbit coupling rest on a further run, with no atom moved and the spins started along c. All the others leave it out.", "The hull is built from a list of measured and predicted phases of these elements, in the same method. Most of those were relaxed by a learned potential and then loosely by DFT, which in a few left the potential's cell as it was.", "The energies of the metals with a U, and of O₂, F₂ and Cl₂, each have a shift that is fitted to measured formation enthalpies.", "A label such as Cu1 counts that element's sites, in the structure's order.", "Our list of phases has no other structure of this formula, so none was compared.", "Nearly all the compounds of Ra from which the hull is built are copies of like elements' compounds, so a missing competing phase is likelier than usual.", "Radium has no stable isotope, so this crystal is radioactive.", "r²SCAN+U can choose the wrong magnetic order, or give one to a crystal that really has none."], "caution": "Some of these results are doubtful; see the notes after them.", "structure": {"cell": {"a": 3.874, "b": 37, "c": 3.883}, "sites": [["Tl", "4d", 0, 0.2193, 0], ["Ra", "4d", 0, 0.3611, 0.0073], ["Ca", "4d", 0, 0.4572, 0.007], ["Cu", "2a", 0, 0, 0.007], ["Cu", "4d", 0, 0.0827, 0.0071], ["O", "2a", 0, 0, 0.507], ["O", "2b", 0, 0.5, 0.507], ["O", "4d", 0, 0.0843, 0.5071], ["O", "4d", 0, 0.1655, 0.0069], ["O", "4d", 0, 0.2739, 0.0805], ["O", "4d", 0, 0.4157, 0.507]], "relaxed_in": "r²SCAN+U (U = 3 eV on Cu)", "before_relaxation": {"source": "a guess, made by putting other elements into another crystal's structure, with its cell estimated from like compounds, by learned potentials and a fit to DFT's volumes", "space_group": "Imm2", "cell": {"a": 3.85, "b": 36.754, "c": 3.862}, "sites": [["Tl", "4d", 0, 0.2188, 0], ["Ra", "4d", 0, 0.359, 0.0437], ["Ca", "4d", 0, 0.4568, 0.0425], ["Cu", "2a", 0, 0, 0.0426], ["Cu", "4d", 0, 0.0833, 0.0431], ["O", "2a", 0, 0, 0.5424], ["O", "2b", 0, 0.5, 0.5424], ["O", "4d", 0, 0.0859, 0.5433], ["O", "4d", 0, 0.1619, 0.0531], ["O", "4d", 0, 0.276, 0.1395], ["O", "4d", 0, 0.4142, 0.5424]]}}, "values": {"formation_energy_eV_per_atom": -1.783, "energy_above_hull_meV_per_atom": 16, "band_gap_eV": 0.0, "states_at_fermi_level_per_eV_per_atom": 0.03, "unenhanced_sommerfeld_coefficient_mJ_per_K2_per_mol_of_atoms": 0.08, "density_g_per_cm3": 7.71, "volume_Å3_per_atom": 14.65, "magnetic_order": "antiferromagnetic", "kind_of_order_is_decided_in_this_method": true, "net_moment_μB_per_formula_unit": 0.0, "formation_energy_with_spin_orbit_eV_per_atom": -1.777, "band_gap_with_spin_orbit_eV": 0.0, "states_at_fermi_level_with_spin_orbit_per_eV_per_atom": 0.03, "dimensions_of_bonding": 3, "is_polar": true, "nearest_neighbours_Å": {"Cu–O": 1.94, "Tl–O": 1.99, "Ca–O": 2.47, "Ra–O": 2.8}, "neighbours": {"Tl": "4 O (1 at 1.99, 1 at 2.04 and 2 at 2.54 Å, the nearest two 170° apart) [TlO₄, with angles of 90, 96, 99 and 170°; 2 more O at 2.98 Å]", "Ra": "9 O (4 at 2.80, 4 at 2.91 and 1 at 3.24 Å)", "Ca": "8 O (2 at 2.47, 2 at 2.48 and 4 at 2.50 Å) [CaO₈ cube]", "Cu1 and Cu2": "4 O at 1.94 Å [CuO₄ square]", "O1 and O2": "2 Cu at 1.94 Å (180° apart) and 4 Ca at 2.50 Å", "O3 and O6": "2 Cu at 1.94 Å (176° apart), 2 Ca at 2.47 to 2.48 Å and 2 Ra at 2.80 Å", "O4": "1 Tl at 1.99 Å and 4 Ra at 2.91 Å", "O5": "3 Tl (1 at 2.04 and 2 at 2.54 Å) and 1 Ra at 3.24 Å"}, "shortest_distances_of_other_pairs_Å": {"Cu–Cu": 3.06, "Ca–Cu": 3.11, "Ca–Ca": 3.16, "Ra–Cu": 3.44, "Ra–Ca": 3.56, "Tl–Tl": 3.56, "Ra–Ra": 3.87}, "lowest_mixture_of_other_formulas": [{"formula": "Tl2Ra2O5", "space_group": "Pnma", "share_of_atoms": 0.474, "formation_energy_eV_per_atom": -1.778, "structure_is_by_analogy": true}, {"formula": "CaCu3O4", "space_group": "Pm-3n", "share_of_atoms": 0.337, "formation_energy_eV_per_atom": -1.446, "structure_is_from": "the Materials Project"}, {"formula": "Ca2CuO3", "space_group": "Immm", "share_of_atoms": 0.19, "formation_energy_eV_per_atom": -2.476, "structure_is_from": "the Materials Project"}], "energy_above_that_mixture_meV_per_atom": 16}, "notes_on_the_results": {"notes": ["Two compounds that might be among its lowest competing phases, Tl₇Ra₈Ca₈Cu₁₂O₃₉ (structure by analogy, space group I4/mmm, with 74 atoms in its primitive cell) and Tl₅Ra₆Ca₆Cu₉O₂₉ (structure by analogy, space group P4/mmm, with 55 atoms in its primitive cell), went uncalculated, so the energy above the hull may be too low.", "The states at the Fermi level are averaged over about 0.1 eV. Its bands overlap so little that this average may be what gives it most of them, so they and the Sommerfeld coefficient are only rough.", "Through its 4 O, Tl shares edges with 2 Ra, and corners with 6 Tl (Tl–O–Tl 99 to 101°) and 3 Ra. Through its 9 O, Ra shares faces with 4 Ra and 1 Ca, edges with 2 Tl and 4 Cu, and corners with 3 Tl, 4 Ra and 4 Ca. Through its 8 O, Ca shares faces with 1 Ra and 1 Ca, edges with 4 Ca and 8 Cu, and corners with 4 Ra and 4 Ca. Through its 4 O, Cu1 shares edges with 8 Ca, and corners with 4 Cu (Cu–O–Cu 180°). Through its 4 O, Cu2 shares edges with 4 Ra and 4 Ca, and corners with 4 Cu (Cu–O–Cu 176°).", "The formation energy is relative to hcp Tl, bcc Ra, fcc Ca, Cu's fitted energy and O₂'s fitted energy.", "The relaxed crystal is itself among the listed phases, one built by analogy with a form of Tl₂Ba₂Ca₂Cu₃O₁₀.", "Occupations of the d shells' natural orbitals, out of 1 for each spin, with U = 3 eV on Cu: Cu1, majority 1.00 × 3, 0.97, 0.96 and minority 1.00 × 3, 0.96, 0.47; Cu2, majority 1.00 × 3, 0.97 × 2 and minority 1.00 × 3, 0.97, 0.47.", "The electrons with a U may settle in several states, and this is the lowest that a search found in this cell.", "Any gap is under 0.05 eV, as the valence and conduction bands touch or nearly do.", "With spin–orbit coupling any gap is at most 0.04 eV.", "The crystal comes out as a metal with its U, which suits insulators: a U favours moments, and an order of charges or orbitals that would open a gap can be missed."]}, "run_times": {"relaxation_and_ground_state": ["The learned potential PET-MAD, first guess at the structure, which DFT may not use (19 atoms): 9 s on 4 vCPUs (AMD EPYC).", "r²SCAN+U single point, 5 runs (19 atoms): from 69 s (81 k-points, light settings) to 12 min (49 k-points, spin-polarised) on 4 vCPUs (Intel Xeon), summing to 23 min.", "r²SCAN+U single point, 17 runs (spin-polarised): from 56 s (19 atoms, 81 k-points, light settings) to 22 min (38 atoms, 200 k-points) on 16 vCPUs, summing to 2.0 h.", "r²SCAN+U search for the lowest filling of the orbitals, 2 runs (spin-polarised, light settings): 2.4 min (38 atoms, 9 k-points) and 2.8 min (19 atoms, 25 k-points) on 4 vCPUs (Intel Xeon).", "r²SCAN+U relaxation, with its SCF unconverged (19 atoms, 160 k-points, spin-polarised): 7.4 min on 16 vCPUs (Intel Xeon).", "r²SCAN+U relaxation, 3 runs (spin-polarised): from 15 min (19 atoms, 320 k-points, 7 steps) to 66 min (38 atoms, 70 k-points, 10 steps) on 16 vCPUs (Intel Xeon), summing to 2.2 h.", "r²SCAN+U single point with band energies, 3 runs (38 atoms, 200 k-points, spin-polarised): from 25 min (bands at 49 k-points) to 49 min (bands at 202 k-points) on 16 vCPUs (Intel Xeon), summing to 1.7 h.", "r²SCAN+U single point with density of states (38 atoms, 72 k-points, 576-point k-mesh for the density of states, spin-polarised): 17 min on 16 vCPUs (Intel Xeon).", "r²SCAN+U+SOC single point with density of states (38 atoms, 72 k-points, 576-point k-mesh for the density of states): 2.0 h on 32 vCPUs (Intel Xeon).", "r²SCAN+U+SOC single point with band energies (38 atoms, 72 k-points, bands at 11 k-points): 39 min on 32 vCPUs (Intel Xeon).", "Together these used 187 vCPU-hours."]}}